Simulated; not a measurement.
{"formula": "YAgGe2", "space_group": "P2_1/m", "property": "Bader charges", "method": {"name": "r²SCAN, with Bader's analysis of the density", "program": "our DFT code", "known_error": "In our tests on over 100 crystals, our DFT code's and VASP's mean charges of an element differed by 0.01 e in the median, and by about 0.3 e at most, in perchlorates, where our DFT code's match a calculation with all the electrons."}, "notes": ["Sites are numbered by element in the order of the structure's list, and are given only where an element's atoms differ by 0.05 e or more.", "A Bader charge is not an oxidation state: in a salt it's usually smaller, and in an alloy it also counts how the atoms share the space.", "Our own script averages the atoms' charges, and gives any maximum of the density on a bond between two like atoms of a non-metal or metalloid to those atoms.", "Electrons between the atoms, as in an electride, count as an atom's unless the density has a maximum there."], "structure": {"cell": {"a": 4.253, "b": 4.271, "c": 9.195, "beta": 102.96}, "sites": [["Y", "2e", 0.0932, 0.25, 0.2052], ["Ag", "2e", 0.7279, 0.25, 0.4973], ["Ge", "2e", 0.3113, 0.25, 0.6762], ["Ge", "2e", 0.5693, 0.25, 0.9412]], "relaxed_in": "r²SCAN", "starting_structure": "a calculated one from the Alexandria database"}, "values": {"mean_charges_e": {"Y": 1.68, "Ag": -0.26, "Ge": -0.71}, "charges_of_unlike_sites_e": {"Ge1": -0.67, "Ge2": -0.76}, "mean_basin_volumes_Å3": {"Y": 16.7, "Ag": 19.4, "Ge": 22.6}}, "ground_state": {"method": "r²SCAN", "program": "our DFT code", "energy_above_hull_meV_per_atom": 94, "magnetic_order": "none"}, "run_times": {"this_property": ["Our DFT code, r²SCAN single point with Bader charges (8 atoms, 600 k-points): 13 s on 16 vCPUs (AMD EPYC)."]}}